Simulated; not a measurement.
{"formula": "Ca2GeO4", "space_group": "Fddd", "property": "spin–orbit splittings at the band edges", "method": {"name": "r²SCAN with spin–orbit coupling", "program": "dft", "known_error": "In our tests on 11 semiconductors with no atom heavier than tellurium, r²SCAN's split-off energies were typically 5% under the measured ones (in Carrier and Wei, arXiv:cond-mat/0403409), while its gaps are usually too narrow, and its spin splittings have had only one test against measurement (Sakano et al., arXiv:1205.3005)."}, "notes": ["The bands, and so the gap, were made self-consistent with spin–orbit coupling, with no atom moved.", "The crystal has an inversion, which with time reversal keeps every level twofold, so no band's spins are split.", "Coordinates of k are in the reciprocal axes of the conventional cell.", "The remaining notes are on the crystal's structure and ground state.", "The gap in r²SCAN is typically 20 to 30% too narrow, by our tests."], "values": {"r²SCAN_gap_without_the_coupling_eV": 4.32, "r²SCAN_gap_with_the_coupling_eV": 4.32, "valence_top_at": "near k = (0, 0.5, 0)", "conduction_bottom_at": "Γ", "valence_spin_splitting_meV": 0, "valence_spin_splitting_coefficient_α_eV_Å": 0, "conduction_spin_splitting_meV": 0, "conduction_spin_splitting_coefficient_α_eV_Å": 0}, "structure": {"origin_choice": 2, "cell": {"a": 6.308, "b": 10.105, "c": 12.242}, "sites": [["Ca", "16f", 0.125, 0.4371, 0.125], ["Ge", "8a", 0.125, 0.125, 0.125], ["O", "32h", 0.0371, 0.2629, 0.447]], "relaxed_in": "r²SCAN", "starting_structure": "a calculated one from the Alexandria database"}, "ground_state": {"method": "r²SCAN", "program": "dft", "energy_above_hull_meV_per_atom": 26, "magnetic_order": "none"}, "notes_on_the_results": {"notes": ["Without the coupling, neither edge is a threefold level that lies clear of the other bands, so no split-off energy is given.", "The remaining notes are on the crystal's structure and ground state.", "The crystal lies 26 meV per atom above another structure of this formula, a measured one (COD 2104154) in space group Pnma."]}, "run_times": {"this_property": ["r²SCAN+SOC single point with band energies (14 atoms, 48 k-points, with a search for the band edges over many further k-points): 11 s on 16 vCPUs (AMD EPYC)."]}}